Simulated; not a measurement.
{"formula": "Rb5Br4Cl", "space_group": "I4/mmm", "property": "band gap", "method": {"name": "HSE06, without phonons or spin–orbit coupling, but for the values that name the coupling", "program": "dft"}, "notes": ["The change that spin–orbit coupling makes to the gap is from HSE06 made self-consistent with it."], "structure": {"cell": {"a": 4.805, "c": 33.927}, "sites": [["Rb", "2a", 0, 0, 0], ["Rb", "4e", 0, 0, 0.2], ["Rb", "4e", 0, 0, 0.4027], ["Br", "4e", 0, 0, 0.0994], ["Br", "4e", 0, 0, 0.3011], ["Cl", "2b", 0, 0, 0.5]], "relaxed_in": "r²SCAN+rVV10", "starting_structure": "a calculated one from the Alexandria database"}, "values": {"band_gap_eV": 5.57, "gap_type": "direct", "valence_top_at": "Γ", "conduction_bottom_at": "Γ", "least_direct_gap_eV": 5.57, "band_gap_with_spin_orbit_eV": 5.4, "least_direct_gap_with_spin_orbit_eV": 5.4}, "ground_state": {"method": "r²SCAN+rVV10", "program": "dft", "energy_above_hull_meV_per_atom": 8, "band_gap_eV": 4.89, "magnetic_order": "none"}, "notes_on_the_results": {"on_the_method": {"known_error": "In our tests on ten ionic halides to which it gave 4 to 6 eV, HSE06 was 1.1 to 2.6 eV narrower than the measured band gap."}}, "run_times": {"this_property": ["HSE06 single point with band energies (10 atoms, 25 k-points, bands at 4 k-points): 10 s on 16 vCPUs (AMD EPYC).", "r²SCAN+SOC single point with band energies (10 atoms, 25 k-points, with a search for the band edges over many further k-points): 8 s on 16 vCPUs (AMD EPYC).", "HSE06+SOC single point (10 atoms, 25 k-points): 38 s on 16 vCPUs (AMD EPYC).", "r²SCAN single point, 2 runs (10 atoms): 7 s (25 k-points) and 11 s (128 k-points) on 4 vCPUs (AMD EPYC).", "r²SCAN single point with band energies, 2 runs (10 atoms, 25 k-points): 6 s (bands at 4 k-points) and 11 s (bands at 31 k-points) on 4 vCPUs (AMD EPYC).", "Together these used 17 vCPU-minutes."]}}